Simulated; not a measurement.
{"formula": "PbBi2Se2S2", "space_group": "R-3m", "property": "electric field gradients and quadrupole couplings", "method": {"name": "r²SCAN+rVV10", "program": "dft", "known_error": "In our tests on 74 crystals, 83 quadrupole couplings of various elements lay typically 10% from the measured ones, and within 25% four times in five, though small ones can be far off."}, "notes": ["The gradients are for atoms at rest. Vzz is the tensor's principal value of largest size. A coupling is the size of eQVzz/h, for the isotope's tabulated quadrupole moment Q (Stone, IAEA, INDC(NDS)-0833, 2021, and for Bi arXiv:2503.19488). The gradients are calculated with harder PAW data than usual, which can change the gradients at elements other than Bi by about a tenth.", "Spin–orbit coupling is left out, which can move the gradients at and beside Pb and Bi. In our tests it moved some heavy elements' by next to nothing, and Bi's in Bi₂Se₃ by over half.", "The remaining notes are on the crystal's structure and ground state.", "The ground state's two gaps alone don't show whether spin–orbit coupling has inverted the bands.", "Without spin–orbit coupling, the gap in r²SCAN+rVV10 of a compound of Pb, Bi or Po can be far wider than the real one, as it is in PbTe and Bi₂Te₃.", "With spin–orbit coupling a gap in r²SCAN+rVV10 is usually too narrow, unless the bands are inverted, so it needn't be nearer the real one than the gap without."], "values": {"sites": {"Pb": {"Vzz_1e21_V_per_m2": -0.91, "asymmetry": 0.0}, "Bi": {"Vzz_1e21_V_per_m2": 0.183, "asymmetry": 0.0, "Vzz_axis": "along c", "isotope": "209Bi", "quadrupole_coupling_size_MHz": 1.87, "highest_NQR_line_MHz": 0.312}, "Se": {"Vzz_1e21_V_per_m2": -3.19, "asymmetry": 0.0}, "S": {"Vzz_1e21_V_per_m2": 1.61, "asymmetry": 0.0, "isotope": "33S", "quadrupole_coupling_size_MHz": 2.71, "highest_NQR_line_MHz": 1.35}}}, "structure": {"cell": {"a": 4.122, "c": 39.239}, "sites": [["Pb", "3a", 0, 0, 0], ["Bi", "6c", 0, 0, 0.4243], ["Se", "6c", 0, 0, 0.1306], ["S", "6c", 0, 0, 0.2887]], "relaxed_in": "r²SCAN+rVV10", "starting_structure": "a guess, made by putting other elements into another crystal's structure, and relaxing or resizing it with learned potentials"}, "ground_state": {"method": "r²SCAN+rVV10", "program": "dft", "energy_above_hull_meV_per_atom": 1, "magnetic_order": "none"}, "notes_on_the_results": {"notes": ["By Löwdin's projections, Bi's p orbital along the axis of Vzz holds 0.76 electrons, and the two across it 0.77 each on average. These counts move charge from anions to cations, so they compare only between sites with like neighbours, and to about 0.03 electron. In our tests an imbalance of under 0.2 electron followed the gradient poorly."]}, "run_times": {"this_property": ["r²SCAN+rVV10 single point with electric field gradients (7 atoms, 256 k-points, 800 eV cutoff): 59 s on 4 vCPUs (Intel Xeon).", "r²SCAN+rVV10 single point (7 atoms, 256 k-points): 25 s on 4 vCPUs (Intel Xeon).", "Together these used 5.6 vCPU-minutes."]}}